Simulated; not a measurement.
{"formula": "Sr2TiO4", "space_group": "I4/mmm", "property": "the optical frequencies, with the atoms that move in each", "method": {"name": "lattice dynamics at Γ, starting from the crystal as relaxed in optB88-vdW", "program": "VASP 6.6.1", "run_in": "optB88-vdW", "as_run": ["VASP calculated the vibrations at Γ from displacements in optB88-vdW, for the relaxed crystal."], "in_general": "The harmonic frequencies at the zone centre of the primitive cell are calculated in the ground state's own method and magnetic order, for a metal or an insulator. They leave out the longitudinal shift, anharmonicity and the rest of the zone, so they can't show that a crystal is stable. Against 15 or more crystals' measurements, r²SCAN's and HSE06's highest frequency was typically 2 or 3% off, more if soft. Our DFT code gives the force constants, or VASP the forces on displaced atoms, from which our own scripts take them. The scripts impose the crystal's symmetry and the acoustic sum rule, and find the modes."}, "notes": ["VASP calculated the vibrations at Γ from displacements in optB88-vdW, for the relaxed crystal."], "structure": {"cell": {"a": 3.898, "c": 12.623}, "sites": [["Sr", "4e", 0, 0, 0.3545], ["Ti", "2a", 0, 0, 0], ["O", "4c", 0, 0.5, 0], ["O", "4e", 0, 0, 0.1585]], "relaxed_in": "optB88-vdW", "starting_structure": "a measured one from the Crystallography Open Database"}, "values": {"lowest_optical_vibration_at_Γ_in_cm⁻¹": 116, "highest_vibration_at_Γ_without_the_longitudinal_shift_in_cm⁻¹": 548}, "notes_on_the_results": {"notes": ["Optical vibrations at Γ in cm⁻¹, each with the element that has the largest share of its kinetic energy: 116 (×2, 100% Sr), 132 (×2, 79% O), 181 (×2, 80% Ti), 202 (100% Sr), 213 (39% O), 233 (×2, 98% O), 272 (×2, 100% O), 302 (100% O), 337 (53% Ti), 479 (92% O), 540 (×2, 100% O), 548 (100% O). In a polar crystal these are the transverse frequencies.", "Each element's frequency in cm⁻¹, if one of its atoms moved in every primitive cell, all in step, with the other atoms held, as a root mean square over sites and directions: Sr 135, Ti 217 and O 358. That leaves out the forces between an atom and its own copies, the nearest 3.9 Å away, so an atom that moved alone could be far faster. The root mean square of all the frequencies at Γ, with the three acoustic ones as zero, is 292 cm⁻¹."]}, "run_times": {"this_calculation": ["VASP, optB88-vdW forces in one displaced cell for Γ phonons, 10 runs (7 atoms, 147 k-points): 64 s to 3.3 min each on 16 vCPUs, summing to 15 min."]}}